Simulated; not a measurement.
{"title": "HI turning OH into H₂O, on hydroxylated wurtzite ZnO(10-10), with 3.0 terminal OH, 3.0 bridging OH and 3.0 H₂O per nm²", "sort": "an anion's removal by an acid", "process": "chemical etching, by neutral molecules or atoms in a vacuum, with no ions, light or solvent", "equation": "*Zn + *OH + HI(g) → *Zn–I + H₂O(g)", "notation": "A star marks an atom that is bound to the rest of the solid, a dot a dangling bond, and (g) one molecule or atom in the gas.", "surface": "hydroxylated wurtzite ZnO(10-10), with 3.0 terminal OH, 3.0 bridging OH and 3.0 H₂O per nm².", "molecules": ["HI, hydrogen iodide"], "series": [{"series": "A molecule parts over two of the surface's atoms (the proton's relay: none; the surface: hydroxylated wurtzite ZnO(10-10), with 3.0 terminal OH, 3.0 bridging OH and 3.0 H₂O per nm²; the atoms to which its halves are drawn: Zn and OH)", "what_changes": "the etchant", "here": "HI"}, {"series": "A molecule parts over two of the surface's atoms (the etchant: HI; the proton's relay: none; the atoms to which its halves are drawn: a cation and OH)", "what_changes": "the surface and its site", "here": "hydroxylated wurtzite ZnO(10-10), with 3.0 terminal OH, 3.0 bridging OH and 3.0 H₂O per nm²; Zn and OH"}], "method": {"slab": "The slab was cut from the bulk crystal, with 4 bilayers, of which the lowest 2 are held. Water was partly split on it, at places that were sought with the learned potential PET-MAD and ranked in r²SCAN+rVV10. Its back has the same ending, which is held too. For this record DFT relaxed all but the 88 held atoms of the slab's 176 (Zn₆₄H₃₂O₈₀), in a periodic cell of 12.90 by 10.39 Å at 90° (1.34 nm²) that is 30 Å high. The cell's sides and the held atoms' places were set beforehand, with our DFT code, another plane-wave PAW code.", "dft": "Plane-wave PAW DFT in VASP 6.6.1, with a cutoff of 500 eV, the Γ point alone, Gaussian smearing of 0.01 eV and a dipole correction. Each gas is one molecule in a box, at the same cutoff. The PAW datasets are VASP's H_GW, I, O_GW_new and Zn_GW, whose projectors are applied in real space on slabs. Structures were converged on r²SCAN+rVV10's own forces, to 0.03 eV/Å unless a doubt says otherwise, by our optimiser, in which a learned potential only chooses the next point. Each energy is then a single point from a fresh start, with its total moment held at a whole number. Where a closed shell on a slab had orbitals that polarise easily, or a narrow gap, a start with opposed moments was tried too, and a triplet if that won, if the gap was narrow or, in r²SCAN+rVV10, if one atom had filled and empty levels close together. A molecule with a small gap was tried at other total moments. Other methods began from r²SCAN+rVV10's moments, and on a slab kept an open shell's total. The lowest state is given, and that search can miss a lower one. The values in HSE06-D3(BJ), rev-vdW-DF2 and RPBE are such single points on r²SCAN+rVV10's structures, and not those methods' own minima or saddles. RPBE has no dispersion term, so can put a state that dispersion binds, as it does a large adsorbed molecule, far too high. Short launches in RPBE start each run, seed its spins, and print the charges of r²SCAN+rVV10's orbitals, which they then hold still. Their energies and forces, of which VASP can warn, aren't used. HSE06's exact exchange is on VASP's coarser grid (PRECFOCK = Fast), which by an estimate puts about 1% of such cases off by 0.02 to 0.05 eV, or over 10% of a small value.", "search": "Paths were searched with the potential PET-MAD (PET-MAD-S 1.6, learned from r²SCAN without spin), with D3(BJ) added. From 5 choices of reacting atoms it relaxed 128 poses with the bonds half made, tried to climb from 4 of them to saddles, and drove the bonds from 16 other starts, and found 15 paths, repeats included. The choices were of these sorts: over two bonded atoms; over two atoms that aren't bonded. One of the lowest paths was then tried in DFT. A lower path, or another reaction altogether, may exist. Any barrier between the gas and the path's start wasn't searched for in DFT. Beside those counts, a second search from 24 new starts, with another learned potential, offered DFT two further paths. The lowest product was also sought by a second search, from new starts.", "zero_point_terms": "They are harmonic, from the vibrations of 9 atoms at and around the reacting bonds, with all the others held. DFT's are from central differences of 0.03 Å, which soften the turning of an X–H, so that a free H₂'s or HF's reads up to about 200i cm⁻¹. "}, "known_errors": ["This sort of step hasn't been checked against measurements. Where 17 saddles from the same search were set against experiments, mostly for small molecules on silicon and metals, r²SCAN+rVV10's energy from the gas was off by 0.38 eV on average (70% of their mean size), and too low in 16. These checks, and any counts of repeated searches, are from calculations in our DFT code, another code. The quickest 26 of 28 steps that were searched afresh in both codes had the same sort of outcome, though in one a search found only a part of the path. Their r²SCAN+rVV10 barriers and other energies differed by a mean 0.018 eV (under 2%), and by at most 0.05 eV but for two reaction energies (0.13 and 0.28 eV), whose searches probably found different products. The other 2 weren't compared.", "In a random 44 steps with a whole barrier, a harder search from another seed moved that by a mean 0.04 eV (3%), and lowered no highest saddle by over 0.05 eV, but in two it found only a barrier 0.3 or 0.5 eV (5 or 48%) higher. Of eight with a partial or stray path, it lowered one by 1.05 eV (75% of those barriers' mean). Of 11 with no barrier, it gave a saddle in one. ", "Energies are electronic ones, extrapolated to no smearing, with no zero-point, thermal or entropy terms and no spin–orbit coupling. They hold for this slab and coverage, and the slab's size wasn't varied for this case."], "reacting_bonds": {"mechanism_searched": "The molecule's I goes to Zn. Its H goes to OH, which leaves as H₂O.", "site_and_mechanism": "over two bonded atoms", "bonds_to_form": ["Zn149–I177", "O164–H178"], "bonds_to_break": ["I177–H178"], "bonds_free_to_break_or_stay": ["O164–Zn149"]}, "outcome": "No barrier was found along this path. DFT followed it downhill to the reacted state. It starts 0.13 eV below the reactants apart, with the gas's nearest atom 2.5 Å from one of the surface's. The gas can also stay whole, as the adsorbed complex, and the barrier from that is unknown. The step's largest rise is from the path's end to the products apart.", "values": [{"quantity": "barrier from the path's start to its end", "definition": "No saddle was found, in r²SCAN+rVV10. The other methods didn't test that.", "eV": {"r²SCAN+rVV10": 0.0}}, {"quantity": "largest rise", "definition": "Each method's own largest rise from one state to a later one, between the reactants and the products, among the states that it calculated. In r²SCAN+rVV10 it's from the path's end to the products apart.", "eV": {"r²SCAN+rVV10": 0.15, "HSE06-D3(BJ)": 0.01, "rev-vdW-DF2": 0.03, "RPBE": 0.0}, "agreement": "The slab's 3 methods with dispersion span 0.14 eV, or 93% of r²SCAN+rVV10's value.", "zero_point_term_to_add_eV": {"r²SCAN+rVV10": -0.1}}, {"quantity": "adsorption energy", "definition": "The energy of the adsorbed complex less that of the reactants apart. It's negative where the gas binds, before it reacts. Only places near the reacting sites were searched.", "eV": {"r²SCAN+rVV10": -0.27, "HSE06-D3(BJ)": -0.29, "rev-vdW-DF2": -0.2, "RPBE": 0.24}, "agreement": "The slab's 3 methods with dispersion agree on the sign, and span 0.09 eV, or 33% of r²SCAN+rVV10's value. RPBE, without dispersion, has the opposite sign to r²SCAN+rVV10.", "zero_point_term_to_add_eV": {"r²SCAN+rVV10": 0.04}}, {"quantity": "reaction energy", "definition": "The energy of the products apart less that of the reactants apart. It's negative where the step releases energy. The surface after was relaxed from this path's end, and may not be in its lowest form.", "eV": {"r²SCAN+rVV10": -1.1, "HSE06-D3(BJ)": -1.33, "rev-vdW-DF2": -1.01, "RPBE": -0.91}, "agreement": "The slab's 3 methods with dispersion agree on the sign, and span 0.32 eV, or 29% of r²SCAN+rVV10's value. RPBE, without dispersion, has the same sign as r²SCAN+rVV10.", "zero_point_term_to_add_eV": {"r²SCAN+rVV10": 0.08}}, {"quantity": "reaction energy before anything leaves", "definition": "The energy of the path's end less that of the reactants apart.", "eV": {"r²SCAN+rVV10": -1.25, "HSE06-D3(BJ)": -1.34, "rev-vdW-DF2": -1.04, "RPBE": -0.41}, "agreement": "The slab's 3 methods with dispersion agree on the sign, and span 0.30 eV, or 24% of r²SCAN+rVV10's value. RPBE, without dispersion, has the same sign as r²SCAN+rVV10.", "zero_point_term_to_add_eV": {"r²SCAN+rVV10": 0.18}}, {"quantity": "desorption energy of what leaves", "definition": "The energy of the products apart less that of the path's end. It includes the surface's relaxation afterwards, and no barrier to it was searched for.", "eV": {"r²SCAN+rVV10": 0.15, "HSE06-D3(BJ)": 0.01, "rev-vdW-DF2": 0.03, "RPBE": -0.5}, "agreement": "The slab's 3 methods with dispersion agree on the sign, and span 0.14 eV, or 93% of r²SCAN+rVV10's value. RPBE, without dispersion, has the opposite sign to r²SCAN+rVV10.", "zero_point_term_to_add_eV": {"r²SCAN+rVV10": -0.1}}], "notes": ["A separate search over sites and conformers found no product of this equation alone that lies more than 0.05 eV below this path's."], "states": {"about": "All of these are r²SCAN+rVV10's, unless a key names another method. An atom's number is its place in the cell, and a bonded neighbour is any atom within about 1.3 times the sum of the covalent radii, which at a saddle can be a mere contact. Energies count from the surface before the step, with any arriving gas far away. Stiff vibrations are the harmonic ones above 1300 cm⁻¹, of the atoms around the reacting bonds alone. A slab's gap and edges are those of the whole thin slab at its k-points, surface states and underside included, so they aren't the material's own. Where a molecule has no bound empty level, its LUMO is a state of its box. The dipole is the whole cell's, and is positive where its positive end is on top. Bader's charges are from VASP's smooth valence density, in basins that critic2 found, and in tests lay up to 0.23 e from those of our DFT code (about 6% of Si's, and 10% of H's). ", "in_order": [{"state": "the surface before the step", "is": "a minimum", "lengths_Å": {"O164–Zn149": 1.93}, "stiff_vibrations_per_cm": [3127, 3815], "bonded_neighbours_Å": {"Zn149": "O164 1.93, O129 1.97, O121 1.98, O138 2.01", "O164": "H173 0.96, Zn149 1.93"}, "bader_charges_e": {"Zn149": 1.29, "O164": -1.29}, "gap_eV": {"r²SCAN+rVV10": 1.77, "HSE06-D3(BJ)": 3.11}, "band_edges_from_the_vacuum_eV": {"r²SCAN+rVV10": {"highest_filled": -5.85, "lowest_empty": -4.08}, "HSE06-D3(BJ)": {"highest_filled": -6.8, "lowest_empty": -3.69}}, "dipole_e_Å": -0.05}, {"state": "the arriving gas", "is": "a molecule of HI", "lengths_Å": {"I177–H178": 1.61}, "stiff_vibrations_per_cm": [2345], "bonded_neighbours_Å": {"I177": "H178 1.61", "H178": "I177 1.61"}, "bader_charges_e": {"I177": 0.04, "H178": -0.04}, "homo_lumo_gap_eV": {"r²SCAN+rVV10": 5.61, "HSE06-D3(BJ)": 6.2}}, {"state": "the adsorbed complex", "is": "a minimum off the path, the lowest that was found with the gas whole, which may lie at another site", "energy_eV": -0.27, "lengths_Å": {"I177–H178": 1.62, "H178–Zn141": 2.9, "H178–O145": 2.47}, "stiff_vibrations_per_cm": [2225, 3131, 3810], "bonded_neighbours_Å": {"Zn141": "O145 1.92, O132 1.98, O121 1.99, O162 2.02", "O145": "Zn141 1.92, Zn135 1.95, Zn125 1.95", "I177": "H178 1.62", "H178": "I177 1.62"}, "bader_charges_e": {"Zn141": 1.27, "O145": -1.26, "I177": 0.03, "H178": -0.02, "sum over the atoms from the gas": 0.01}, "gap_eV": {"r²SCAN+rVV10": 1.78, "HSE06-D3(BJ)": 3.11}, "dipole_e_Å": -0.13}, {"state": "the path's start", "is": "no minimum, but the point from which DFT's free relaxation began, as the potential's search placed it", "energy_eV": -0.13, "lengths_Å": {"Zn149–I177": 5.38, "O164–H178": 2.81, "I177–H178": 1.62, "O164–Zn149": 1.93}}, {"state": "the path's end", "is": "a minimum", "energy_eV": -1.25, "lengths_Å": {"Zn149–I177": 2.98, "O164–H178": 0.98, "I177–H178": 2.42, "O164–Zn149": 2.23}, "stiff_vibrations_per_cm": [1612, 3165, 3337, 3397], "bonded_neighbours_Å": {"Zn149": "O121 1.98, O129 2.02, O138 2.02, O164 2.23, I177 2.98", "O164": "H178 0.98, H173 0.99, Zn149 2.23", "I177": "Zn149 2.98", "H178": "O164 0.98"}, "bader_charges_e": {"Zn149": 1.26, "O164": -1.34, "I177": -0.62, "H178": 0.63}, "gap_eV": {"r²SCAN+rVV10": 1.78, "HSE06-D3(BJ)": 2.65}, "dipole_e_Å": -0.29}, {"state": "the surface after the step", "is": "a minimum", "lengths_Å": {"Zn149–I177": 2.57}, "stiff_vibrations_per_cm": [3149], "bonded_neighbours_Å": {"Zn149": "O129 1.97, O121 1.97, O138 2.01, I177 2.57", "I177": "Zn149 2.57"}, "bader_charges_e": {"Zn149": 1.15, "I177": -0.52}, "gap_eV": {"r²SCAN+rVV10": 1.79, "HSE06-D3(BJ)": 3.1}, "band_edges_from_the_vacuum_eV": {"r²SCAN+rVV10": {"highest_filled": -6.21, "lowest_empty": -4.42}, "HSE06-D3(BJ)": {"highest_filled": -7.15, "lowest_empty": -4.05}}, "dipole_e_Å": -0.31}, {"state": "the leaving gas", "is": "a molecule of H₂O", "lengths_Å": {"O164–H178": 0.96}, "stiff_vibrations_per_cm": [1637, 3783, 3887], "bonded_neighbours_Å": {"O164": "H173 0.96, H178 0.96", "H178": "O164 0.96"}, "bader_charges_e": {"O164": -1.24, "H178": 0.61}, "homo_lumo_gap_eV": {"r²SCAN+rVV10": 7.2, "HSE06-D3(BJ)": 7.96}}]}, "structures": {"about": "Positions in Å of the reacting groups and the atoms that hold them, with the vacuum along +z. The minima and saddles are r²SCAN+rVV10's. The slab is periodic in its plane, so two bonded atoms may be printed a cell apart.", "the path's start": "O121 3.21 7.14 16.75; O129 0.01 7.14 16.81; O138 1.63 9.70 17.71; Zn149 1.63 7.69 17.79; O164 1.92 6.63 19.38; H173 1.26 6.75 20.08; I177 2.60 9.05 22.90; H178 2.76 7.98 21.70", "the path's end": "O121 3.20 7.14 16.90; O129 0.06 7.17 16.84; O138 1.59 9.75 17.66; Zn149 1.64 7.76 17.96; O164 0.82 6.35 19.49; H173 -0.14 6.45 19.67; I177 2.94 8.49 20.54; H178 1.30 6.73 20.26"}, "run_times": ["search for the step's paths with the learned potential PET-MAD and D3(BJ) (178 atoms): 3,691 s on 16 vCPUs (AMD EPYC).", "starts for a second search with the learned potential PET-MAD and D3(BJ) (178 atoms): 455 s on 8 vCPUs (AMD EPYC).", "searches for saddles and their ends with a learned potential, and not DFT (178 atoms): 64 s on one shared H100.", "single points on a second search's paths with the learned potential PET-MAD and D3(BJ) (178 atoms): 318 s on 4 vCPUs (AMD EPYC).", "r²SCAN+rVV10 relaxation in VASP, with the learned potential PET-MAD choosing the steps, 9 runs (175 to 178 atoms): 979 to 2,133 s each on 32 vCPUs (AMD EPYC, Intel Xeon).", "r²SCAN+rVV10 single point in VASP, after a rough start in RPBE, 11 runs (175 to 178 atoms): 896 to 1,365 s each on 32 vCPUs (AMD EPYC, Intel Xeon).", "r²SCAN+rVV10 relaxation of a molecule in VASP, with the learned potential PET-MAD choosing the steps, 2 runs (2 to 3 atoms): 52 to 85 s each on 8 vCPUs (AMD EPYC, Intel Xeon).", "r²SCAN+rVV10 single point of a molecule in VASP, after a rough start in RPBE, 2 runs (2 to 3 atoms): 107 to 125 s each on 8 vCPUs (AMD EPYC, Intel Xeon).", "r²SCAN+rVV10 search for saddles and their ends in VASP, with the learned potential PET-MAD choosing the steps (178 atoms): 7,617 s on 32 vCPUs (AMD EPYC).", "search for the lowest product with the learned potential PET-MAD and D3(BJ) (178 atoms): 620 s on 16 vCPUs (AMD EPYC).", "first guesses at the step's saddles with the learned potential PET-MAD and D3(BJ) (178 atoms): 637 s on 16 vCPUs (AMD EPYC).", "relaxations with a learned potential, and not DFT (175 atoms): 30 s on one shared H100.", "checks of the proposed structures with the learned potential PET-MAD and D3(BJ) (178 atoms): 35 s on 8 vCPUs (Intel Xeon).", "relaxations with the learned potential PET-MAD and D3(BJ) (175 atoms): 60 s on 8 vCPUs (Intel Xeon).", "rev-vdW-DF2 single point of a molecule in VASP, after a rough start in RPBE, 2 runs (2 to 3 atoms): 33 to 34 s each on 8 vCPUs (AMD EPYC).", "RPBE single point of a molecule in VASP, after a rough start in RPBE, 2 runs (2 to 3 atoms): 17 s each on 8 vCPUs (AMD EPYC).", "HSE06-D3(BJ) single point of a molecule in VASP, after a rough start in RPBE, 2 runs (2 to 3 atoms): 25 to 26 s each on 8 vCPUs (AMD EPYC).", "rev-vdW-DF2 single point in VASP, after a rough start in RPBE, 4 runs (175 to 178 atoms): 991 to 1,456 s each on 16 vCPUs (AMD EPYC, Intel Xeon).", "RPBE single point in VASP, after a rough start in RPBE, 4 runs (175 to 178 atoms): 888 to 1,376 s each on 16 vCPUs (AMD EPYC, Intel Xeon).", "HSE06-D3(BJ) single point in VASP, after a rough start in RPBE, 4 runs (175 to 178 atoms): 2,066 to 2,442 s each on 32 vCPUs (AMD EPYC, Intel Xeon).", "r²SCAN+rVV10 force constants by finite differences in VASP, 4 runs (175 to 178 atoms): 12,672 to 36,855 s each on 32 vCPUs (AMD EPYC, Intel Xeon).", "r²SCAN+rVV10 force constants by finite differences in VASP, 2 runs (2 to 3 atoms): 300 to 381 s each on 8 vCPUs (AMD EPYC)."]}